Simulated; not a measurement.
{"formula": "BeH2", "space_group": "Ibam", "property": "electric field gradients and quadrupole couplings", "method": {"name": "r²SCAN", "program": "our DFT code", "known_error": "In our tests on 74 crystals, 83 quadrupole couplings of various elements lay typically 10% from the measured ones, and within 25% four times in five, though small ones can be far off."}, "notes": ["The gradients are for atoms at rest. Vzz is the tensor's principal value of largest size. A coupling is the size of eQVzz/h, for the isotope's tabulated quadrupole moment Q (Stone, IAEA, INDC(NDS)-0833, 2021). A site's number counts its element's sites in the structure's order.", "Our tests had no ²H.", "The remaining notes are on the crystal's structure and ground state.", "The gap in r²SCAN is typically 20 to 30% too narrow, by our tests."], "caution": "Some of these results are doubtful; see the notes after them.", "structure": {"cell": {"a": 4.102, "b": 8.953, "c": 7.635}, "sites": [["Be", "4a", 0, 0, 0.25], ["Be", "8j", 0.1225, 0.1681, 0], ["H", "8j", 0.2228, 0.8109, 0], ["H", "16k", 0.2252, 0.0883, 0.1518]], "relaxed_in": "r²SCAN", "starting_structure": "a measured one from the Crystallography Open Database"}, "values": {"sites": {"Be1": {"Vzz_1e21_V_per_m2": -0.056, "asymmetry": 0.06, "Vzz_axis": "along a", "isotope": "9Be", "quadrupole_coupling_size_MHz": 0.072, "highest_NQR_line_MHz": 0.036}, "Be2": {"Vzz_1e21_V_per_m2": -0.049, "asymmetry": 0.94, "Vzz_axis": "along c", "isotope": "9Be", "quadrupole_coupling_size_MHz": 0.062, "highest_NQR_line_MHz": 0.035}, "H1": {"Vzz_1e21_V_per_m2": 1.41, "asymmetry": 0.35, "isotope": "2H", "quadrupole_coupling_size_MHz": 0.097, "highest_NQR_line_MHz": 0.082}, "H2": {"Vzz_1e21_V_per_m2": 1.35, "asymmetry": 0.4, "isotope": "2H", "quadrupole_coupling_size_MHz": 0.093, "highest_NQR_line_MHz": 0.079}}}, "ground_state": {"method": "r²SCAN", "program": "our DFT code", "energy_above_hull_meV_per_atom": 0, "magnetic_order": "none"}, "notes_on_the_results": {"notes": ["Where the asymmetry is near 1, Vzz's sign and axis say little.", "The remaining notes are on the crystal's structure and ground state.", "Only estimates put some other structures of this formula higher, so one may still be lower. They rest partly on a stored DFT result in ABINIT's r²SCAN, shifted by a fit to the scale of our DFT code's r²SCAN, and partly on a structure that a learned potential relaxed, and DFT didn't."]}, "run_times": {"this_property": ["Our DFT code, r²SCAN single point with electric field gradients (18 atoms, 288 k-points): 5 s on 4 vCPUs (AMD EPYC)."]}}